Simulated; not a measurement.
{"material": "amorphous SiO₂/largely crystalline HfO₂ with an oxide layer of 75% Y and 25% Lu", "family": "dipole layers between amorphous silica and largely crystalline hafnia", "design": {"dopant": "Y", "codopant": "Lu", "share": 25}, "added_cations_1e14_per_cm2": {"Lu": 1.81, "Y": 5.44}, "method": "Learned potentials made this structure. NEP89 quenched the two films, and PET-MAD relaxed them, and then, with every mass set to 25 u, melted the middle of the stack at 5000 K, held it at 3200 K for 4.5 ps, cooled it to 1400 K in 9 ps and then to 100 K, and relaxed it. r²SCAN at 500 eV (PAW, Γ point, dipole correction) then relaxed it for up to 12 steps, towards 0.12 eV/Å. Atoms tagged 0 stayed where the potentials put them, and those tagged 2 moved as one body. The undoped stacks' and crystalline oxides' values were calculated beforehand in the DFT code, with the same PAW files. A threshold shift is the vacuum step of a blank, which is the same stack with a layer of HfO₂, less this stack's.", "check_against_measurements": "This method missed its check: for six elements, differences between mean shifts were 0.32 V off, where 0.25 was allowed and predicting no change gives 0.44. That supports a large change's direction, and not its size. The other quantities are unchecked. No measured shift was compared for Lu. Measured with Y alone, in other stacks: −0.14 V for 0.1 nm of its oxide, and −0.22 V for 0.7 nm (Zheng et al., IEEE Transactions on Electron Devices, 2022).", "limits": "There is no silicon channel, gate metal or fixed charge, and the layer was put at the interface by hand. The potentials have no explicit long-range electrostatics. PET-MAD's energies favour large dipoles more than r²SCAN's do, so it probably exaggerates differences between layers. The slab's free faces can set its gap. The melt's height is fixed by an assumed volume for each oxide, which the added thickness mostly repeats.", "note": "This is one small glass. Its step scatters from glass to glass by 0.6 to 1.2 V, depending on the layer, so only the mean of many is a prediction. A state's shares are as the DFT code divides it among the atoms, and another division would give other shares.", "zero_of_the_shifts": "The blank only adds HfO₂ to HfO₂, which should shift nothing, yet its vacuum step lies 0.26 ± 0.05 V from that of the stack with no layer, for an unknown cause. So the zero of these shifts is unsure by about that much, and those from the blank were mostly more negative than the measured ones.", "threshold_shift_of_all_cells_V": {"mean": -0.288, "standard_error": 0.077, "cells": 128, "mean_from_the_stack_with_no_layer": -0.024}, "r2SCAN": {"vacuum_step_hafnia_less_silica_eV": -0.896, "slab_gap_eV": 4.433, "highest_filled_state_shares": {"O": 0.92, "Si": 0.01, "Hf": 0.03, "Lu": 0.04, "Y": 0.01}, "lowest_empty_state_shares": {"O": 0.4, "Si": 0.0, "Hf": 0.59, "Lu": 0.0, "Y": 0.0}, "threshold_shift_V": -0.629, "largest_force_left_eV_per_angstrom": 0.096, "dopants": {"Lu": {"effective_coordination_number": 5.03, "oxygen_bond_angstrom": 2.173, "share_of_its_oxygens_on_Si": 0.5, "share_of_its_oxygens_on_Hf": 0.5}, "Y": {"effective_coordination_number": 5.39, "oxygen_bond_angstrom": 2.244, "share_of_its_oxygens_on_Si": 0.68, "share_of_its_oxygens_on_Hf": 0.4}}, "Si_O_Si_bridges": 39, "oxygens_on_one_Si": 18, "O_O_bonds": 0}, "structure_from_the_learned_potentials": {"cell_angstrom": [10.5, 10.5, 29.0], "elements": "O Si Si O O O Si O O O O Si O Si Si O Si Si O O O Si Si O O O O O O O O O Si O O O Si Si O O O Si O O O O Si O Si O Si O O O O Si O O Si Si O O Si Si O O Si O Si O O O Hf O O Hf O O Hf O O O Hf Hf Hf O O Hf O O Hf O O Hf O O O Hf O O O O O O Hf Hf O O O O O O O O O O O Hf Hf O O O O O O Hf Hf O O Hf O O Hf Hf Hf O O O O Hf O Hf Hf Hf O Lu O O O O Y Y Lu O Y O O O O Y O Y Y O", "tags": "11011110011110101111101110110111100101000000001100000110011111001001000012212211222112212211122211111112211121121222122111212212221122222111122111111111111111111111", "positions_angstrom": [[1.576, 2.552, 9.524], [1.898, 9.371, 9.336], [0.545, 3.571, 8.841], [9.788, 2.799, 12.722], [10.193, 4.313, 10.069], [8.37, 4.526, 14.586], [3.255, 2.79, 14.858], [4.433, 6.752, 5.254], [5.133, 9.379, 5.75], [8.38, 9.698, 10.371], [4.88, 5.443, 9.521], [8.72, 5.047, 10.441], [1.004, 6.438, 11.756], [8.955, 9.348, 6.89], [7.175, 10.187, 11.375], [5.259, 4.156, 5.31], [2.341, 6.984, 11.014], [2.361, 8.704, 15.901], [1.758, 2.364, 14.276], [4.236, 1.922, 9.749], [6.4, 5.24, 12.847], [8.358, 6.497, 8.144], [7.646, 8.647, 13.989], [9.098, 9.191, 14.529], [2.537, 1.061, 11.589], [4.256, 7.725, 7.691], [8.83, 6.482, 9.682], [0.621, 5.081, 14.166], [6.817, 6.023, 8.068], [4.367, 1.695, 14.478], [1.461, 8.823, 14.527], [9.478, 1.52, 10.378], [4.719, 0.398, 9.353], [9.848, 2.943, 7.866], [9.446, 10.3, 8.104], [6.729, 9.241, 15.185], [4.066, 5.213, 5.688], [2.834, 2.237, 10.569], [5.896, 3.523, 7.72], [5.955, 1.586, 5.795], [10.474, 4.151, 5.577], [6.244, 3.152, 6.174], [1.408, 8.662, 7.927], [2.59, 8.597, 5.687], [10.284, 9.016, 5.965], [8.441, 7.936, 7.464], [7.851, 5.419, 13.398], [0.65, 10.211, 9.873], [6.064, 0.06, 6.408], [7.864, 3.404, 5.988], [1.165, 8.214, 6.394], [2.559, 4.74, 5.24], [1.379, 4.453, 7.743], [5.781, 10.391, 10.518], [3.597, 6.692, 11.943], [1.242, 4.994, 6.192], [0.971, 6.608, 6.223], [2.58, 6.427, 9.445], [9.349, 1.403, 12.037], [9.602, 0.056, 9.673], [7.014, 9.061, 12.543], [7.337, 4.318, 9.898], [9.262, 3.897, 6.652], [3.867, 6.323, 8.481], [3.298, 10.144, 9.097], [5.434, 0.229, 7.908], [4.122, 8.143, 6.093], [2.196, 8.55, 10.7], [6.134, 4.733, 8.781], [9.126, 5.378, 7.294], [7.634, 10.082, 6.251], [3.843, 5.244, 7.287], [8.648, 10.377, 16.258], [5.403, 7.62, 21.943], [5.402, 10.343, 21.75], [0.024, 2.247, 17.976], [8.902, 7.619, 21.942], [7.154, 5.133, 23.704], [0.099, 7.377, 18.057], [3.212, 3.051, 16.481], [8.905, 10.343, 21.75], [0.152, 2.693, 23.754], [8.902, 3.84, 23.331], [8.914, 4.773, 19.583], [3.706, 2.223, 18.278], [3.652, 5.134, 23.705], [8.901, 2.369, 21.942], [7.165, 7.467, 18.49], [3.652, 7.942, 23.757], [7.152, 2.692, 23.76], [9.002, 10.002, 19.695], [3.364, 9.95, 15.745], [0.215, 8.91, 19.549], [8.904, 9.09, 23.333], [0.153, 7.942, 23.756], [0.153, 10.384, 23.707], [0.257, 6.9, 16.122], [1.84, 4.98, 19.737], [10.023, 1.286, 15.979], [5.606, 6.132, 18.1], [7.151, 6.227, 20.124], [7.24, 8.92, 19.911], [0.126, 0.93, 20.112], [0.152, 5.134, 23.705], [1.903, 3.84, 23.331], [7.118, 2.192, 18.356], [3.685, 6.196, 20.1], [5.617, 8.742, 17.986], [7.152, 10.382, 23.707], [1.856, 1.225, 18.161], [8.728, 3.354, 18.012], [8.904, 5.093, 21.747], [3.442, 3.751, 19.526], [1.903, 10.342, 21.75], [5.403, 5.094, 21.748], [5.403, 2.369, 21.944], [5.48, 3.338, 18.126], [5.403, 3.84, 23.332], [7.152, 6.505, 22.231], [0.288, 3.681, 19.506], [8.791, 8.783, 17.69], [0.125, 6.231, 20.061], [1.903, 2.368, 21.942], [7.184, 1.204, 16.396], [3.653, 2.693, 23.757], [3.652, 1.253, 22.233], [5.434, 4.814, 19.607], [7.153, 7.941, 23.758], [1.902, 5.093, 21.748], [1.903, 9.089, 23.332], [7.175, 3.712, 19.915], [3.674, 1.026, 20.081], [0.152, 6.504, 22.23], [5.404, 9.09, 23.333], [0.151, 1.254, 22.232], [1.902, 7.62, 21.94], [3.652, 10.384, 23.708], [1.679, 8.837, 17.443], [8.945, 0.797, 18.187], [1.859, 10.232, 19.572], [1.837, 6.1, 18.086], [7.152, 1.254, 22.233], [3.652, 6.505, 22.23], [5.366, 10.052, 19.594], [2.911, 3.657, 11.376], [9.986, 3.229, 14.936], [0.587, 3.688, 16.721], [3.539, 9.056, 19.629], [7.043, 0.971, 20.001], [8.09, 7.042, 13.834], [0.884, 4.274, 12.212], [3.784, 7.43, 18.181], [5.287, 0.241, 15.777], [5.162, 0.815, 17.959], [10.469, 7.29, 14.052], [7.729, 1.019, 12.164], [8.86, 5.275, 12.035], [8.846, 6.234, 18.167], [3.453, 4.327, 14.299], [1.958, 5.274, 15.937], [3.137, 7.261, 15.984], [4.431, 4.874, 12.426], [1.774, 0.334, 13.425], [10.302, 0.272, 12.647]]}, "structure_after_r2SCAN": {"cell_angstrom": [10.5, 10.5, 29.0], "elements": "O Si Si O O O Si O O O O Si O Si Si O Si Si O O O Si Si O O O O O O O O O Si O O O Si Si O O O Si O O O O Si O Si O Si O O O O Si O O Si Si O O Si Si O O Si O Si O O O Hf O O Hf O O Hf O O O Hf Hf Hf O O Hf O O Hf O O Hf O O O Hf O O O O O O Hf Hf O O O O O O O O O O O Hf Hf O O O O O O Hf Hf O O Hf O O Hf Hf Hf O O O O Hf O Hf Hf Hf O Lu O O O O Y Y Lu O Y O O O O Y O Y Y O", "tags": "11011110011110101111101110110111100101000000001100000110011111001001000012212211222112212211122211111112211121121222122111212212221122222111122111111111111111111111", "positions_angstrom": [[1.537, 2.488, 9.459], [1.816, 9.371, 9.345], [0.545, 3.571, 8.841], [9.511, 2.758, 12.662], [10.199, 4.273, 10.093], [7.973, 4.375, 14.518], [2.992, 2.723, 14.515], [4.433, 6.752, 5.254], [5.133, 9.379, 5.75], [8.392, 9.627, 10.325], [4.876, 5.444, 9.526], [8.73, 5.02, 10.428], [1.092, 6.185, 11.782], [8.955, 9.348, 6.89], [7.121, 10.053, 11.274], [5.259, 4.156, 5.31], [2.265, 6.975, 10.989], [2.011, 8.536, 15.514], [1.502, 2.295, 13.936], [4.196, 1.855, 9.61], [6.282, 4.844, 12.503], [8.358, 6.497, 8.144], [7.359, 8.434, 13.772], [8.808, 9.002, 14.246], [2.541, 1.045, 11.49], [4.256, 7.725, 7.691], [8.858, 6.463, 9.677], [0.283, 4.884, 14.036], [6.817, 6.023, 8.068], [4.07, 1.584, 14.194], [1.122, 8.604, 14.146], [9.296, 1.521, 10.337], [4.682, 0.323, 9.322], [9.848, 2.943, 7.866], [9.446, 10.3, 8.104], [6.409, 9.065, 14.908], [4.066, 5.213, 5.688], [2.833, 2.198, 10.45], [5.896, 3.523, 7.72], [5.955, 1.586, 5.795], [10.474, 4.151, 5.577], [6.244, 3.152, 6.174], [1.408, 8.662, 7.927], [2.59, 8.597, 5.687], [10.284, 9.016, 5.965], [8.441, 7.936, 7.464], [7.593, 5.226, 13.256], [0.663, 10.385, 9.789], [6.064, 0.06, 6.408], [7.864, 3.404, 5.988], [1.165, 8.214, 6.394], [2.559, 4.74, 5.24], [1.379, 4.453, 7.743], [5.747, 10.328, 10.452], [3.624, 6.924, 11.817], [1.242, 4.994, 6.192], [0.971, 6.608, 6.223], [2.572, 6.453, 9.421], [9.183, 1.341, 11.988], [9.575, 0.074, 9.661], [6.84, 8.817, 12.286], [7.366, 4.298, 9.847], [9.262, 3.897, 6.652], [3.867, 6.323, 8.481], [3.312, 9.967, 9.183], [5.434, 0.229, 7.908], [4.122, 8.143, 6.093], [1.798, 8.487, 10.708], [6.134, 4.733, 8.781], [9.126, 5.378, 7.294], [7.634, 10.082, 6.251], [3.843, 5.244, 7.287], [8.329, 10.257, 15.906], [5.003, 7.449, 21.529], [5.002, 10.172, 21.336], [-0.335, 2.047, 17.754], [8.502, 7.448, 21.528], [6.754, 4.962, 23.29], [-0.289, 7.232, 17.676], [2.912, 3.018, 16.119], [8.505, 10.172, 21.336], [-0.248, 2.522, 23.34], [8.502, 3.669, 22.917], [8.517, 4.627, 19.174], [3.321, 2.083, 17.886], [3.251, 4.963, 23.291], [8.5, 2.198, 21.528], [6.77, 7.312, 18.063], [3.252, 7.771, 23.343], [6.752, 2.521, 23.346], [8.609, 9.809, 19.3], [2.981, 9.812, 15.248], [-0.152, 8.763, 19.164], [8.504, 8.918, 22.919], [-0.247, 7.771, 23.342], [-0.247, 10.213, 23.293], [-0.067, 6.776, 15.774], [1.423, 4.803, 19.336], [9.721, 1.141, 15.718], [5.213, 5.984, 17.696], [6.752, 6.07, 19.701], [6.848, 8.748, 19.502], [-0.251, 0.783, 19.68], [-0.249, 4.963, 23.291], [1.503, 3.668, 22.917], [6.748, 2.06, 17.956], [3.3, 6.022, 19.702], [5.225, 8.62, 17.574], [6.752, 10.211, 23.293], [1.508, 1.056, 17.762], [8.377, 3.196, 17.583], [8.504, 4.922, 21.333], [3.028, 3.594, 19.124], [1.503, 10.171, 21.336], [5.003, 4.923, 21.334], [5.003, 2.198, 21.53], [5.095, 3.187, 17.754], [5.003, 3.669, 22.918], [6.752, 6.334, 21.817], [-0.156, 3.511, 19.25], [8.434, 8.644, 17.324], [-0.284, 6.075, 19.65], [1.503, 2.197, 21.528], [6.847, 1.071, 15.993], [3.252, 2.522, 23.343], [3.252, 1.082, 21.819], [5.038, 4.666, 19.201], [6.753, 7.77, 23.344], [1.502, 4.922, 21.334], [1.503, 8.918, 22.918], [6.802, 3.556, 19.496], [3.299, 0.874, 19.673], [-0.248, 6.333, 21.816], [5.003, 8.919, 22.919], [-0.249, 1.083, 21.818], [1.502, 7.449, 21.526], [3.252, 10.212, 23.294], [1.355, 8.722, 17.057], [8.526, 0.646, 17.845], [1.5, 10.056, 19.162], [1.47, 6.009, 17.752], [6.752, 1.083, 21.819], [3.252, 6.334, 21.816], [4.987, 9.911, 19.193], [2.928, 3.642, 11.182], [9.616, 3.158, 14.844], [0.352, 3.546, 16.589], [3.167, 8.903, 19.265], [6.626, 0.818, 19.597], [7.681, 6.826, 13.734], [0.905, 3.954, 12.241], [3.402, 7.292, 17.825], [4.963, 0.065, 15.445], [4.771, 0.676, 17.548], [10.179, 7.058, 13.669], [7.61, 0.833, 12.17], [8.776, 5.304, 12.028], [8.454, 6.09, 17.752], [3.117, 4.261, 13.923], [1.668, 5.12, 15.681], [2.824, 7.122, 15.634], [4.282, 4.994, 12.199], [1.704, 0.164, 13.236], [10.216, 0.242, 12.499]]}, "run_times": ["melt and quench of 2 cells with the learned potential PET-MAD, 64 runs (164 atoms): 2,551 to 5,134 s each on 4 vCPUs (AMD EPYC, Intel Xeon).", "r²SCAN relaxation, 128 runs (164 atoms): 140 to 786 s each on 16 vCPUs (AMD EPYC, Intel Xeon).", "HSE06 single point, 4 runs (164 atoms): 558 to 772 s each on 16 vCPUs (AMD EPYC)."]}